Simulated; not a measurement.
{"formula": "IBr", "space_group": "Cmcm", "property": "effective masses", "method": {"name": "r²SCAN+rVV10 without spin–orbit coupling or phonons, as the bare bands' conductivity masses, averaged over each edge's carriers at 300 K", "program": "The DFT code and BoltzTraP2 26.3.1", "known_error": "In our tests against HSE06 with spin–orbit coupling, r²SCAN's mean masses were 8% off for the electrons of 12 semiconductors and 13% off for the holes of nine, which were mostly too light."}, "notes": ["A carrier's mass is the harmonic mean over directions.", "The distance to the next band is the least at one k-point, among the states within 0.1 eV of the edge.", "Spin–orbit coupling on its heavy atoms can change the masses markedly.", "Coordinates of k are in the reciprocal axes of the conventional cell.", "The remaining notes are on the crystal's structure and ground state.", "The gap of a halide in r²SCAN+rVV10 is typically 25 to 35% too narrow, by our tests."], "caution": "Some of these results are doubtful; see the notes after them.", "values": {"electron_mass_mₑ": 1.3, "electron_masses_by_direction_mₑ": {"along c": 0.89, "along b": 1.1, "along a": 4.1}, "electron_density_of_states_mass_mₑ": 3.2, "effective_density_of_conduction_states_at_300_K_per_cm3": 1.4e+20, "conduction_bottom_at": "near k = (0, 0.2, 0)", "distance_to_the_next_conduction_band_eV": 0.0, "hole_mass_mₑ": 1.3, "hole_masses_by_direction_mₑ": {"along c": 0.59, "along b": 2.6, "along a": 4.1}, "hole_density_of_states_mass_mₑ": 5.3, "effective_density_of_valence_states_at_300_K_per_cm3": 3e+20, "valence_top_at": "zone-boundary point k = (1, 0, 0)", "distance_to_the_next_valence_band_eV": 0.0}, "structure": {"cell": {"a": 6.885, "b": 4.889, "c": 8.668}, "sites": [["I", "4a", 0, 0, 0], ["Br", "4c", 0, 0.3367, 0.25]], "relaxed_in": "r²SCAN+rVV10", "starting_structure": "a calculated one from the Alexandria database"}, "ground_state": {"method": "r²SCAN+rVV10", "program": "dft", "energy_above_hull_meV_per_atom": 0, "magnetic_order": "none"}, "notes_on_the_results": {"notes": ["HSE06 puts the valence top at zone-boundary point k = (0.5, 0.5, 0.5), so the holes' masses may differ from these."]}, "run_times": {"this_property": ["r²SCAN+rVV10 single point with band energies, 4 runs (4 atoms, 64 k-points): from 4 s (bands at 1 k-point) to 7 s (bands at 253 k-points) on 4 vCPUs (AMD EPYC), summing to 23 s.", "r²SCAN+rVV10 single point with band energies, 3 runs (4 atoms, 64 k-points): from 4 s (bands at 320 k-points) to 10 s (bands at 281 k-points) on 16 vCPUs (AMD EPYC), summing to 22 s.", "BoltzTraP2, band interpolation and Boltzmann transport (4 atoms, 6 bands, 789 irreducible k-points): 38 s on 4 vCPUs (Intel Xeon).", "Together these used 9.9 vCPU-minutes."]}}